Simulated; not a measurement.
{"film": "hydrogenated amorphous silicon nitride (SiN:H) with 20% H", "guest": "Al", "method": "Plane-wave PAW DFT in our DFT code, at Γ, in fixed periodic cells with one added atom of the guest. Many starts were proposed by a learned potential, and r²SCAN found every structure here, with a cutoff of 330 eV, coarse grids and a held total spin. Energies are single points at those structures, with a free spin and the program's search for lower electronic states, in r²SCAN, r²SCAN+rVV10 and PBEsol at 570 eV, and in HSE06 and DD-PBE0 at 510 eV. (The cutoffs are smooth, and the program's warnings quote their upper ends, 10% higher.) Another method may prefer another site, spin or path than r²SCAN's. DD-PBE0 is PBE0 with 1/ε∞ of exact exchange, here 0.28. A full shell with a wide gap was tested for a magnetic state only in r²SCAN. There is no spin–orbit coupling, and no thermal or zero-point term. A cell's highest filled and lowest empty Kohn–Sham levels are given where they lie at the guest, shifted for its images, which can put them outside the gap.", "cells": "The film is modelled by 5 periodic cells, with no surface, which were chosen from 12 for a low energy and a wide gap. Each was built from chosen groups, with no dangling bond, by Wooten, Winer and Weaire's bond switching on our own rough springs, at a chosen 2.5 g/cm³, so its chemistry is assumed, and a deposited film has more defects. The learned potential PET-MAD-S 1.6 then relaxed each, with or without a brief anneal, and kept whichever of 40 or more local disturbances lowered it, and r²SCAN+rVV10 relaxed it to zero stress. This record uses 4 of them. Once relaxed, the fourth has one twofold N.", "check_against_measurements": "We found no measured energy of solution or charge level to check these against. Ten ions' bonds in silica, two silicate glasses and As₂Se₃ were a mean of 3.7% from those in X-ray absorption, and mostly too long, which missed our mark of 3%. The measured ions have compensating charges nearby, which these lack, and six are in a glass of another composition.", "known_errors": "Cells scatter by a median 0.14 eV, and in 10 trials another seed's first search moved the stablest energy by a mean of 0.15 eV (each about 6% of a typical one), and at worst by 0.65 eV. In cells four times as large, 9 energies at charge +1 moved by a mean of 0.02 eV (about 1%), 16 at +2 by 0.10 eV (2%), and 10 at higher charges by 0.25 eV (5%), and at worst by 0.53 eV. About a tenth of charged sites have a potential that is centred away from the guest, and can be further off. VASP's r²SCAN, at the same structures, differed from 21 energies of solution by a mean of 0.04 eV (1.5%). A search twice as hard found a site over 0.1 eV lower for 16 of 81 charges, and ended that much higher for 3. Real films have rarer and deeper sites, and other defects, than a few small cells do, and their density may differ.", "film_alone": {"atoms_in_a_cell": {"Si": 44, "N": 62, "H": 26}, "density_g_per_cm3": 2.55, "r²SCAN_permittivity_at_Γ_as_a_median_of_three_cells": {"static": 6.71, "optical": 3.53}, "gap_at_Γ_eV": {"r²SCAN": 4.3, "r²SCAN+rVV10": 4.19, "PBEsol": 3.71, "HSE06": 5.17, "DD-PBE0": 6.19}, "flaws_summed_over_these_cells": {"N with 4 bonds": 1, "N with 2 bonds": 1}}, "definitions": "An energy of solution is that of moving one atom from its own crystal (fcc Al, relaxed in each semilocal method on a dense mesh), or from the vacuum, to the lowest site found in a cell. Any electrons go to or from the middle of that method's gap. A real contact sets another Fermi level, and each eV higher adds the charge × 1 eV, so a negative energy needn't mean that the metal dissolves. A charge is the whole cell's, and needn't be the guest's oxidation state. Its images are corrected by Kumagai and Oba's scheme. Charges from 0 to +3 were tried. A learned potential relaxed over 100 starts in a cell, in its voids and its bonds, and at each charge r²SCAN relaxed the lowest few and some others. In cell 2 r²SCAN also started from low sites found there for Ni. The guest replaces no atom, so a slow reaction with the film could end lower. A charge has values only if r²SCAN leaves no loose electron, hole or spin in the film in at least half of the cells, though the film's own bonds may take up or give a pair of electrons. A level under 0 or over the gap lies in a band. Two of the film's atoms count as bonded up to 0.33 Å over their covalent radii's sum, unless both are Si, Ge, B or P and they share two or more N, O or C neighbours. A bond is listed as broken or made only if their distance also changes by over 0.5 Å, and a metal's contacts with metals, Si or Ge aren't listed.", "stablest_charge_at_mid-gap": {"r²SCAN": "+1", "r²SCAN+rVV10": "+1", "PBEsol": "+1", "HSE06": "+1", "DD-PBE0": "+1"}, "its_mean_energy_of_solution_eV": {"from_its_crystal": {"r²SCAN": -0.74, "r²SCAN+rVV10": -0.91, "PBEsol": -0.59}, "from_the_free_atom": {"r²SCAN": -4.32, "r²SCAN+rVV10": -4.65, "PBEsol": -4.4, "HSE06": -4.18, "DD-PBE0": -4.23}}, "references'_moments_μB": {"the_free_atom": 1.0}, "mean_charge_levels_over_the_valence_edge_eV": {"r²SCAN": {"+3/+1": 0.43, "+1/0": 2.93}, "r²SCAN+rVV10": {"+3/+1": 0.41, "+1/0": 2.92}, "PBEsol": {"+3/+1": 0.35, "+1/0": 2.82}, "HSE06": {"+3/+1": 1.14, "+1/0": 3.6}, "DD-PBE0": {"+3/+1": 1.69, "+1/0": 4.13}}, "methods_agree_on": {"the_stablest_charge": true, "the_sign_from_its_crystal": true, "the_sign_from_the_free_atom": true}, "by_charge": {"0": {"mean_from_its_crystal_eV": {"r²SCAN": 0.04, "r²SCAN+rVV10": -0.08, "PBEsol": 0.37}, "mean_from_the_free_atom_eV": {"r²SCAN": -3.55, "r²SCAN+rVV10": -3.82, "PBEsol": -3.44, "HSE06": -3.16, "DD-PBE0": -3.2}, "r²SCAN_lowest_sites": {"cell 1": {"from_its_crystal_eV": 0.21, "film's_bonds_changed": {"broken": {"Si–N": 1, "N–H": 2}, "made": {"Si–H": 1, "N–H": 1}}, "neighbours_Å": "N 1.83, N 1.88, N 1.94, N 1.98", "guest's_Bader_charge_e": 2.51, "cell's_moment_μB": 1.0, "guest's_Hirshfeld_moment_μB": 0.01, "atoms_within_3.6_Å_of_the_guest_xyz": "N 1.22 -0.88 1.05; N 0.80 1.18 -1.23; N -1.83 -0.30 -0.55; N -0.48 1.65 0.99; Si 0.06 2.57 -0.50; N 1.52 -1.41 -1.64; H 2.29 1.31 -0.08; Si 2.33 -1.64 -0.03; Si 1.59 0.19 -2.40; H -1.38 -2.31 1.07; Si -2.48 1.40 -0.75; Si -1.97 1.18 1.98; H -1.01 -2.82 -0.73; Si 1.32 -0.56 2.76; Si 0.83 2.13 2.11; Si -2.65 -1.49 0.83; Si -2.03 -1.28 -2.05; N -2.05 -0.51 2.40; N -1.01 -2.60 -1.73; N -1.50 2.73 -1.19; N 0.52 0.88 3.24; N 3.04 1.63 0.54"}, "cell 2": {"from_its_crystal_eV": 0.5, "film's_bonds_changed": {"broken": {"Si–N": 1, "N–H": 1}, "made": {"Si–H": 1}}, "neighbours_Å": "N 1.79, N 1.84, N 2.00", "guest's_Bader_charge_e": 1.9, "cell's_moment_μB": 1.0, "guest's_Hirshfeld_moment_μB": 0.41, "highest_filled_level": {"over_the_film's_valence_edge_eV": 1.85, "share_on_the_guest": 0.41}, "atoms_within_3.6_Å_of_the_guest_xyz": "N -1.12 -0.98 1.00; N 1.48 0.49 0.97; N 0.88 -1.01 -1.48; H -0.67 -1.53 1.72; H -2.49 0.49 -0.25; Si 2.13 1.87 0.23; Si 1.72 0.45 -2.29; Si -2.16 -2.00 0.13; Si 2.23 -0.75 1.84; N -1.69 -2.08 -1.56; Si -0.39 -1.70 -2.61; Si 2.11 -2.23 -0.92; N 2.14 -2.29 0.82; Si -2.63 1.38 -1.40; N 2.83 1.21 -1.21; H -0.98 2.50 1.95; N 1.05 3.14 -0.23; N -1.43 2.67 -1.55; H -1.32 -0.24 3.17; Si 0.24 2.97 -1.77; N 0.85 1.77 -2.89"}, "cell 3": {"from_its_crystal_eV": -0.29, "film's_bonds_changed": {"broken": {"Si–N": 3, "N–H": 2}, "made": {"Si–N": 3, "H–H": 1}}, "neighbours_Å": "N 1.84, N 1.89, N 2.25", "guest's_Bader_charge_e": 1.77, "cell's_moment_μB": 1.0, "guest's_Hirshfeld_moment_μB": 0.53, "highest_filled_level": {"over_the_film's_valence_edge_eV": 2.05, "share_on_the_guest": 0.48}, "atoms_within_3.6_Å_of_the_guest_xyz": "N 0.22 1.75 0.54; N 1.59 -0.77 0.67; N -0.82 -1.34 1.61; N 1.17 -1.49 -1.93; Si 0.95 -1.56 1.99; H 0.40 -2.14 -1.81; Si 2.31 -1.50 -0.66; Si -0.46 2.92 -0.45; H -0.18 0.44 -3.02; Si -1.81 -0.07 2.46; N -2.82 0.45 1.11; N -1.93 2.24 -0.93; Si 1.56 2.36 1.36; H -2.03 0.13 -2.50; Si -1.66 -2.71 0.85; N -0.72 1.14 3.03; Si 0.97 -0.41 -3.23; N -2.82 -2.04 -0.35; N 0.66 3.04 -1.72; Si -2.87 2.07 0.55"}, "cell 4": {"from_its_crystal_eV": -0.26, "film's_bonds_changed": {"broken": {"Si–N": 3, "N–H": 1}, "made": {"Si–N": 2, "Si–H": 1}}, "neighbours_Å": "N 1.83, N 1.86", "guest's_Bader_charge_e": 1.69, "cell's_moment_μB": 1.0, "guest's_Hirshfeld_moment_μB": 0.62, "highest_filled_level": {"over_the_film's_valence_edge_eV": 0.8, "share_on_the_guest": 0.49}, "lowest_empty_level": {"over_the_film's_valence_edge_eV": 2.87, "share_on_the_guest": 0.5}, "atoms_within_3.6_Å_of_the_guest_xyz": "N -0.48 -1.63 0.69; N 1.34 -0.59 -1.14; Si 2.68 -0.73 -0.01; N 2.53 0.55 1.13; Si 0.71 -2.82 0.24; Si -1.79 -1.61 1.83; H -0.22 2.22 -2.08; Si 1.26 -1.80 -2.35; N 0.09 2.97 -1.46; N 2.31 -2.27 0.72; H -1.74 0.86 -2.71; H -3.04 -1.17 1.13; N -3.19 1.27 -0.34; N -1.51 -0.50 3.12; H -3.55 0.38 -0.01"}}}, "+1": {"mean_from_its_crystal_eV": {"r²SCAN": -0.74, "r²SCAN+rVV10": -0.91, "PBEsol": -0.59}, "mean_from_the_free_atom_eV": {"r²SCAN": -4.32, "r²SCAN+rVV10": -4.65, "PBEsol": -4.4, "HSE06": -4.18, "DD-PBE0": -4.23}, "r²SCAN_lowest_sites": {"cell 1": {"from_its_crystal_eV": -0.73, "charge_correction_in_that_eV": 0.14, "film's_bonds_changed": {"broken": {"Si–N": 4, "N–H": 2}, "made": {"Si–N": 5, "H–H": 1}}, "neighbours_Å": "N 1.80, N 1.83, N 1.94, N 2.23", "guest's_Bader_charge_e": 2.51, "cell's_moment_μB": 0, "atoms_within_3.6_Å_of_the_guest_xyz": "N 0.09 1.01 1.49; N -1.29 0.50 -1.20; N -0.14 -1.87 0.46; N 1.76 0.76 -1.14; H -0.74 1.34 1.95; Si 1.36 0.36 2.35; N 2.50 -0.10 1.12; Si -0.53 0.46 -2.70; N 0.47 -1.01 -2.69; Si 2.01 -0.75 -2.00; Si -2.84 -0.18 -1.11; Si 0.61 -2.38 1.97; Si -1.28 -2.91 -0.38; Si 3.08 1.08 -0.03; N -2.63 -1.91 -0.92; N 0.96 -1.11 3.18; H -2.52 1.95 1.51; H -0.22 3.48 0.87"}, "cell 2": {"from_its_crystal_eV": -0.04, "charge_correction_in_that_eV": 0.26, "film's_bonds_changed": {"broken": {"N–H": 1}}, "neighbours_Å": "H 1.54, N 1.90, N 2.02, N 2.11, N 2.28", "guest's_Bader_charge_e": 2.45, "cell's_moment_μB": 0, "atoms_within_3.6_Å_of_the_guest_xyz": "H -1.28 -0.66 0.54; N 0.30 0.63 -1.76; N 1.11 -1.63 -0.43; N -0.25 2.08 0.29; N 1.28 0.41 1.84; H 1.93 -1.22 -0.87; H 2.19 0.61 1.35; Si 0.42 2.29 -1.49; Si 0.57 2.03 1.84; Si 0.23 -2.58 -1.70; Si -0.18 -0.07 -3.22; Si 1.80 -2.54 0.99; N 0.90 -2.26 2.45; N -0.72 -1.70 -2.92"}, "cell 3": {"from_its_crystal_eV": -1.08, "charge_correction_in_that_eV": 0.25, "film's_bonds_changed": {"broken": {"Si–N": 3, "N–H": 2}, "made": {"Si–N": 3, "H–H": 1}}, "neighbours_Å": "N 1.79, N 1.85, N 2.01, N 2.04", "guest's_Bader_charge_e": 2.5, "cell's_moment_μB": 0, "atoms_within_3.6_Å_of_the_guest_xyz": "N 0.04 1.76 0.34; N 1.56 -0.67 0.73; N 0.59 -0.98 -1.66; N -0.96 -1.21 1.33; H 0.00 -1.82 -1.74; Si 0.77 -1.49 1.97; Si 2.09 -1.38 -0.68; Si 1.33 2.43 1.24; Si -2.03 0.04 2.27; Si -0.68 2.98 -0.58; N -3.04 0.54 0.94; N -0.95 1.24 2.87; Si -1.88 -2.65 0.66; N -2.15 2.31 -1.06; Si 0.66 -0.20 -3.27; H -0.45 0.71 -3.24; H 2.61 0.70 2.19; H -2.27 0.24 -2.63; N 2.01 1.46 2.47"}, "cell 4": {"from_its_crystal_eV": -1.1, "charge_correction_in_that_eV": 0.22, "film's_bonds_changed": {"broken": {"Si–N": 2, "N–H": 2}, "made": {"Si–N": 2, "N–H": 1}}, "neighbours_Å": "H 1.57, N 1.91, N 1.92, N 2.00", "guest's_Bader_charge_e": 2.45, "cell's_moment_μB": 0, "atoms_within_3.6_Å_of_the_guest_xyz": "H -0.74 -0.24 1.36; N 1.27 -1.42 -0.18; N 0.15 1.89 -0.30; N -0.99 -0.21 -1.72; H -1.43 0.70 -1.83; H -1.75 -0.89 -1.68; Si -1.21 2.84 0.16; Si 1.66 2.53 -0.84; Si 2.58 -1.53 0.99; Si 0.07 -0.64 -3.09; N 2.89 1.47 -0.07; Si 1.26 -2.68 -1.33; N -3.26 0.42 0.54; N 1.56 0.17 -2.95; N 2.56 -0.28 2.16; Si 2.77 1.36 1.67; H 1.69 2.21 2.19; N -1.68 2.52 1.85"}}}, "+2": {"mean_from_its_crystal_eV": {"r²SCAN": 1.66, "r²SCAN+rVV10": 1.43, "PBEsol": 1.6}, "mean_from_the_free_atom_eV": {"r²SCAN": -1.93, "r²SCAN+rVV10": -2.31, "PBEsol": -2.21, "HSE06": -1.94, "DD-PBE0": -2.02}, "r²SCAN_lowest_sites": {"cell 1": {"from_its_crystal_eV": 1.78, "charge_correction_in_that_eV": 0.97, "film's_bonds_changed": {"broken": {"Si–N": 1}}, "neighbours_Å": "N 1.92, N 1.96, N 1.98, N 1.98, N 2.48", "guest's_Bader_charge_e": 2.51, "cell's_moment_μB": 1.0, "guest's_Hirshfeld_moment_μB": 0.01, "lowest_empty_level": {"over_the_film's_valence_edge_eV": 1.63, "share_on_the_guest": 0.01}, "atoms_within_3.6_Å_of_the_guest_xyz": "N -1.17 -0.99 1.15; N 0.25 1.94 -0.09; N 1.65 -1.07 0.14; N -1.35 -0.22 -1.43; H 1.18 -1.97 0.29; N 1.18 0.89 2.00; Si -2.32 -1.29 -0.14; Si 2.02 -0.60 1.94; Si 1.74 2.15 0.92; Si -1.32 2.58 0.68; Si -1.96 1.43 -1.77; H 2.27 1.27 -1.60; N 1.55 1.39 -2.33; N -2.63 1.82 -0.21; Si -0.73 -1.34 2.85; Si 0.68 2.73 -1.70; H -0.49 -2.79 -1.74; N -1.28 2.10 2.32; N 1.02 -1.76 2.71; Si 2.88 -1.54 -1.12; Si 0.01 1.39 3.22; Si -1.44 -1.14 -3.00"}, "cell 2": {"from_its_crystal_eV": 2.08, "charge_correction_in_that_eV": 0.88, "film's_bonds_changed": {"broken": {"Si–N": 1, "N–H": 1}, "made": {"Si–N": 1, "N–H": 1}}, "neighbours_Å": "N 1.88, N 1.88, N 2.16", "guest's_Bader_charge_e": 1.87, "cell's_moment_μB": 1.0, "guest's_Hirshfeld_moment_μB": 0.46, "highest_filled_level": {"over_the_film's_valence_edge_eV": 0.81, "share_on_the_guest": 0.34}, "atoms_within_3.6_Å_of_the_guest_xyz": "N -0.13 1.67 0.84; N 0.58 0.48 -1.73; N 1.26 -1.73 -0.22; H -2.01 -1.00 0.62; H 2.06 -1.24 -0.63; N 1.69 0.24 2.38; Si 0.87 1.77 2.22; H 2.48 0.33 1.71; Si 1.19 1.97 -2.08; Si 0.49 -2.71 -1.55; Si 0.08 -0.28 -3.18; Si -1.11 3.05 0.48; N -3.03 -1.33 0.71; N -0.46 -1.88 -2.83; N -3.13 0.04 -1.50; N -3.12 1.23 1.13; N -2.17 2.71 -0.84; Si 2.04 -2.71 1.14"}, "cell 3": {"from_its_crystal_eV": 1.38, "charge_correction_in_that_eV": 0.71, "film's_bonds_changed": {"broken": {"Si–N": 4}, "made": {"Si–N": 4}}, "neighbours_Å": "N 1.83, N 1.87, N 2.35", "guest's_Bader_charge_e": 1.97, "cell's_moment_μB": 1.0, "guest's_Hirshfeld_moment_μB": 0.36, "atoms_within_3.6_Å_of_the_guest_xyz": "N 1.51 0.80 -0.66; N -1.30 0.29 -1.31; H -0.76 1.84 1.00; N 1.57 -0.51 1.68; Si -1.77 0.98 1.72; Si 2.65 0.18 0.42; Si -2.71 -0.41 -0.63; Si 1.37 2.39 -1.24; H -1.15 0.26 2.83; Si -1.12 1.59 -2.44; N 1.54 -2.73 -0.03; N -2.46 -2.08 -0.25; N -3.11 0.32 0.88; H -1.06 -0.82 -2.97; N -0.25 2.88 -1.59; Si 1.94 -2.23 1.66"}, "cell 4": {"from_its_crystal_eV": 1.39, "charge_correction_in_that_eV": 0.69, "film's_bonds_changed": {"broken": {"Si–N": 2, "N–H": 2}, "made": {"Si–N": 2, "N–H": 1}}, "neighbours_Å": "H 1.57, N 1.91, N 1.93, N 2.00", "guest's_Bader_charge_e": 2.45, "cell's_moment_μB": 1.0, "atoms_within_3.6_Å_of_the_guest_xyz": "H -0.74 -0.22 1.36; N 1.26 -1.41 -0.18; N 0.15 1.90 -0.30; N -0.99 -0.21 -1.72; H -1.42 0.71 -1.83; H -1.76 -0.87 -1.67; Si -1.22 2.83 0.16; Si 2.57 -1.52 0.99; Si 1.66 2.54 -0.85; Si 0.06 -0.64 -3.10; N 2.89 1.47 -0.07; Si 1.26 -2.68 -1.34; N -3.26 0.42 0.55; N 1.55 0.17 -2.96; N 2.55 -0.28 2.15; Si 2.76 1.37 1.66; H 1.68 2.22 2.19; N -1.69 2.54 1.85"}}}, "+3": {"mean_from_its_crystal_eV": {"r²SCAN": 2.7, "r²SCAN+rVV10": 2.46, "PBEsol": 2.42}, "mean_from_the_free_atom_eV": {"r²SCAN": -0.89, "r²SCAN+rVV10": -1.28, "PBEsol": -1.39, "HSE06": -1.29, "DD-PBE0": -1.42}, "r²SCAN_lowest_sites": {"cell 1": {"from_its_crystal_eV": 2.66, "charge_correction_in_that_eV": 1.99, "film's_bonds_changed": {"broken": {"Si–N": 1}, "made": {"Si–N": 1}}, "neighbours_Å": "N 1.80, N 1.93, N 1.95, N 1.98, N 2.35", "guest's_Bader_charge_e": 2.51, "cell's_moment_μB": 0, "atoms_within_3.6_Å_of_the_guest_xyz": "N -1.69 -0.13 -0.63; N 0.91 1.29 -1.12; N -0.35 1.58 1.08; N 1.00 -1.12 1.28; H 1.77 1.40 -0.54; N 1.30 -1.36 -1.41; H 0.32 -1.88 1.41; Si -0.06 2.66 -0.39; Si 2.23 -1.68 0.11; Si 1.54 0.13 -2.34; Si -1.91 0.99 2.02; Si -2.55 1.36 -0.64; Si -2.12 -1.19 -1.91; Si 1.06 1.99 2.13; H -1.30 -2.81 -0.62; N -1.22 -2.60 -1.60; N 2.61 1.70 1.13; N -1.63 2.75 -0.99; N -2.07 -0.82 2.50; Si 1.32 -0.69 3.09; N 0.58 0.82 3.31; Si 0.35 -2.70 -2.20"}, "cell 2": {"from_its_crystal_eV": 3.0, "charge_correction_in_that_eV": 2.07, "film's_bonds_changed": {"broken": {"Si–N": 1, "N–H": 1}, "made": {"Si–N": 1, "N–H": 1}}, "neighbours_Å": "N 1.85, N 1.87, N 2.00, N 2.14", "guest's_Bader_charge_e": 2.49, "cell's_moment_μB": 0, "atoms_within_3.6_Å_of_the_guest_xyz": "N -0.79 1.52 0.70; N 0.05 0.38 -1.83; N 0.64 -1.86 -0.39; N 1.05 0.08 1.86; H 1.47 -1.48 -0.86; H 1.97 0.33 1.43; Si 0.27 1.70 2.03; H -2.65 -1.09 0.52; Si 0.61 1.89 -2.27; Si -0.13 -2.86 -1.74; Si 1.45 -2.86 0.96; Si -0.51 -0.37 -3.31; N 3.04 1.38 0.52; Si -1.74 2.94 0.30"}, "cell 3": {"from_its_crystal_eV": 2.5, "charge_correction_in_that_eV": 1.8, "film's_bonds_changed": {"broken": {"Si–N": 4}, "made": {"Si–N": 4}}, "neighbours_Å": "N 1.79, N 1.85, H 1.92, N 2.08", "guest's_Bader_charge_e": 2.46, "cell's_moment_μB": 0, "lowest_empty_level": {"over_the_film's_valence_edge_eV": 1.51, "share_on_the_guest": 0.3}, "atoms_within_3.6_Å_of_the_guest_xyz": "N 1.45 0.74 -0.75; N -1.39 0.17 -1.20; H -0.87 1.37 1.03; N 1.27 -0.58 1.54; Si 2.55 0.10 0.34; Si -2.04 0.84 1.87; Si -2.84 -0.53 -0.61; Si 1.26 2.33 -1.29; Si -1.23 1.47 -2.41; H -1.35 -0.04 2.82; N 1.37 -2.83 -0.06; N -0.38 2.78 -1.60; Si 1.74 -2.32 1.61; H -1.23 -0.95 -2.98; N -3.24 0.18 0.91; N -2.56 -2.18 -0.22; Si 1.41 0.16 3.26; H 0.78 1.50 3.14"}, "cell 4": {"from_its_crystal_eV": 2.65, "charge_correction_in_that_eV": 1.94, "film's_bonds_changed": {"broken": {"Si–N": 1, "N–H": 1}, "made": {"Si–N": 1, "N–H": 1}}, "neighbours_Å": "N 1.79, N 1.86, N 1.90, N 1.97", "guest's_Bader_charge_e": 2.51, "cell's_moment_μB": 0, "atoms_within_3.6_Å_of_the_guest_xyz": "N 1.57 0.69 0.54; N -1.45 1.17 -0.11; N -0.01 -1.08 -1.56; N -1.31 -0.70 1.29; H -0.53 -1.92 -1.26; Si -2.57 -0.10 0.08; H -1.34 -1.63 1.71; Si 1.18 2.01 1.57; Si -1.32 0.51 2.70; Si -1.70 2.22 -1.39; Si -1.45 -0.33 -2.77; N -2.67 -0.76 -1.53; N 0.18 1.45 2.89; Si 1.54 -1.79 -2.23; H 2.09 -2.31 1.22; Si 3.20 1.10 0.09; N -1.46 1.36 -2.89"}}}}, "doubts": ["Some of these results are doubtful; see the notes after them."], "notes_on_the_results": {"doubts": ["At charge 0 in cell 1, the charge may only just stay at the guest, as it didn't in the search's first look, which can have been at another site.", "At charge 0 in cell 4, the guest binds to or undoes a flaw of the cell's own (N with 2 bonds), which may hold some of the charge, and may be rarer in a real film.", "At charge 0, the cells' sites rank quite differently in PBEsol than in r²SCAN, so the mean there is probably too high, and its levels unsure.", "At charge +1 in cell 4, the guest binds to or undoes a flaw of the cell's own (N with 2 bonds), which may hold some of the charge, and may be rarer in a real film.", "At charge +2 in cell 4, in r²SCAN, r²SCAN+rVV10, PBEsol, HSE06 and DD-PBE0, a hole lies in the film, or in a new bond between its anions.", "At charge +2 in cell 4, the guest binds to or undoes a flaw of the cell's own (N with 2 bonds), which may hold some of the charge, and may be rarer in a real film.", "At charge +3 in cell 4, the guest binds to or undoes a flaw of the cell's own (N with 2 bonds), which may hold some of the charge, and may be rarer in a real film."]}, "run_times": ["the guest's starting places, by geometry alone, 4 runs: 11 s each on 4 vCPUs (AMD EPYC).", "relaxations with a learned potential, and not DFT, 32 runs (133 atoms): 5 to 34 s each on one shared H100.", "relaxations at each charge, in r²SCAN at the searches' cutoff, in our DFT code, 4 runs (133 atoms): 973 to 1,841 s each on 8 vCPUs (AMD EPYC, Intel Xeon).", "relaxations at each charge, in r²SCAN at the searches' cutoff, in our DFT code, 8 runs (133 atoms): 51 to 1,521 s each on 4 vCPUs (AMD EPYC, AMD EPYC 9755, Intel Xeon).", "single points in r²SCAN, then r²SCAN+rVV10, then PBEsol, with the search for lower states, in our DFT code, 20 runs (132 to 133 atoms): 40 to 682 s each on 8 vCPUs (AMD EPYC, Intel Xeon, Intel Xeon 6975P-C).", "single points in HSE06, then DD-PBE0, with the search for lower states, in our DFT code, 9 runs (132 to 133 atoms): 12 to 21 s each on one H200.", "relaxations of the film with the guest taken out, in r²SCAN at the searches' cutoff, in our DFT code, 4 runs (132 atoms): 260 to 2,624 s each on 4 vCPUs (AMD EPYC, Intel Xeon).", "single points in r²SCAN, with the search for lower states, in our DFT code, 4 runs (132 atoms): 100 to 1,022 s each on 8 vCPUs (AMD EPYC, Intel Xeon, Intel Xeon 6975P-C).", "single points in HSE06, then DD-PBE0, with the search for lower states, in our DFT code, 2 runs (133 atoms): 145 to 249 s each on 16 vCPUs (Intel Xeon, Intel Xeon 6975P-C).", "single points in HSE06, then DD-PBE0, with the search for lower states, in our DFT code, 9 runs (133 atoms): 13 to 31 s each on one H100.", "the free atom in r²SCAN, in our DFT code (1 atoms): 227 s on 8 vCPUs (AMD EPYC).", "the free atom in r²SCAN+rVV10, in our DFT code (1 atoms): 298 s on 8 vCPUs (AMD EPYC).", "the free atom in PBEsol, in our DFT code (1 atoms): 52 s on 8 vCPUs (AMD EPYC).", "the free atom in HSE06, in our DFT code (1 atoms): 107 s on 8 vCPUs (AMD EPYC).", "the free atom in DD-PBE0, in our DFT code (1 atoms): 137 s on 8 vCPUs (AMD EPYC).", "the guest's own crystal, relaxed in r²SCAN, in our DFT code (1 atoms): 9 s on 8 vCPUs (AMD EPYC).", "the guest's own crystal, relaxed in r²SCAN+rVV10, in our DFT code (1 atoms): 8 s on 8 vCPUs (AMD EPYC).", "the guest's own crystal, relaxed in PBEsol, in our DFT code (1 atoms): 6 s on 8 vCPUs (AMD EPYC)."]}